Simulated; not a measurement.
{"formula": "NbAuGa", "space_group": "P2_1/m", "property": "Bader charges", "method": {"name": "r²SCAN, with Bader's analysis of the density", "program": "our DFT code", "known_error": "In our tests on over 100 crystals, our DFT code's and VASP's mean charges of an element differed by 0.01 e in the median, and by about 0.3 e at most, in perchlorates, where our DFT code's match a calculation with all the electrons."}, "notes": ["A Bader charge is not an oxidation state: in a salt it's usually smaller, and in an alloy it also counts how the atoms share the space.", "Our own script averages the atoms' charges, and gives any maximum of the density on a bond between two like atoms of a non-metal or metalloid to those atoms.", "Electrons between the atoms, as in an electride, count as an atom's unless the density has a maximum there.", "The values leave out spin–orbit coupling."], "values": {"mean_charges_e": {"Nb": 0.64, "Au": -0.57, "Ga": -0.07}, "mean_basin_volumes_Å3": {"Nb": 16.0, "Au": 19.6, "Ga": 15.2}}, "structure": {"cell": {"a": 2.983, "b": 4.462, "c": 7.664, "beta": 95.76}, "sites": [["Nb", "2e", 0.1468, 0.25, 0.0988], ["Au", "2e", 0.7248, 0.25, 0.4238], ["Ga", "2e", 0.3601, 0.25, 0.7681]], "relaxed_in": "r²SCAN", "starting_structure": "a calculated one from the Alexandria database"}, "ground_state": {"method": "r²SCAN", "program": "our DFT code", "energy_above_hull_meV_per_atom": 35, "magnetic_order": "none"}, "run_times": {"this_property": ["Our DFT code, r²SCAN single point with Bader charges (6 atoms, 910 k-points): 36 s on 4 vCPUs (AMD EPYC)."]}}